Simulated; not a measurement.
{"formula": "La5O2NS4", "space_group": "C2/m", "property": "point defect", "of": {"defect": "P on S's site", "site": ["S", "4i", 0.1785, 0, 0.9005]}, "method": {"name": "r²SCAN supercell at one k-point, searched from several starting structures in PBEsol, corrected for its size, and set against HSE06's band edges", "program": "VASP 6.6.1, with our DFT code for the band edges and the permittivity, and pydefect 0.10.1 for the correction", "known_error": "Twenty-four acceptors' levels were 0.26 eV from measured ones on average, and mostly too deep; formation energies were 0.5 eV off for Schottky and Frenkel pairs, nearly all in halides, and a like calculation of neutral oxygen vacancies was 0.8 eV off."}, "notes": ["Only the nearest neighbours are listed, so longer bonds may be left out.", "The remaining notes are on the crystal's structure and ground state.", "The gap in r²SCAN is typically 20 to 30% too narrow, by our tests."], "caution": "Some of these results are doubtful; see the notes after them.", "structure": {"cell": {"a": 15.784, "b": 4.097, "c": 16.79, "beta": 101.04}, "sites": [["La", "4i", 0.0165, 0, 0.1673], ["La", "4i", 0.0778, 0, 0.5933], ["La", "4i", 0.2667, 0, 0.2064], ["La", "4i", 0.3592, 0, 0.5859], ["La", "4i", 0.3756, 0, 0.9755], ["O", "4i", 0.1379, 0, 0.0964], ["O", "4i", 0.4966, 0, 0.0857], ["N", "4i", 0.0728, 0, 0.4504], ["S", "4i", 0.1785, 0, 0.9005], ["S", "4i", 0.2869, 0, 0.4058], ["S", "4i", 0.3424, 0, 0.7567], ["S", "4i", 0.453, 0, 0.2836]], "relaxed_in": "r²SCAN", "starting_structure": "a calculated one from the Materials Project"}, "values": {"stable_charges": null, "transition_levels": null, "formation_energy_with_fermi_level_at_valence_band_top_eV": null, "formation_energy_with_fermi_level_in_mid_gap_eV": null}, "ground_state": {"method": "r²SCAN", "program": "our DFT code", "energy_above_hull_meV_per_atom": 3, "magnetic_order": "none"}, "notes_on_the_results": {"notes": ["Charges from +1 to −1 were calculated, in a supercell of 72 atoms whose images lie 10.0 Å apart. There, at one mean-value k-point, away from Γ, VASP relaxed ten defect structures with PBEsol, and then, with r²SCAN, the best at each charge that the defect held. A relaxation stops, often at its first step in the second functional, once it is predicted to gain under 4 meV more in the first or 8 meV in the second, and that gain is counted. One that runs out of steps may have up to 50 meV left. The size correction (after Kumagai and Oba) uses a static permittivity of 19 to 21 by axis. Of three sites it is on the one that is lowest at a charge of −1, by 0.12 and 0.16 eV in PBEsol. Its other charges were started only there, and on another site its levels may differ. Of the four sites that S has, only three were calculated.", "The band edges are HSE06's, by our DFT code, 2.3 eV apart. Aligned by the mean electrostatic potential, HSE06's valence-band top lies 0.40 eV below r²SCAN's, and its conduction-band bottom 0.16 eV above r²SCAN's, whose gap is 1.71 eV with the supercell's settings. Unless it is said below, a deep level stays put while those edges move, so its depth changes by that edge's shift.", "The defect's levels aren't settled, since at a charge of 0 a run didn't finish or didn't settle.", "The study goes on without counting those runs of the defect, so none of the numbers below is settled. As the Fermi level rises through the gap, the defect's charge goes from 0 to −1. (0/−1) lies 0.34 eV above the valence-band top and 1.94 eV below the conduction-band bottom: its hole traps itself on a single P (one with 6 La neighbours). That comes from the closed shell's own orbital, counted from the band edge, which avoids the self-interaction that spreads such a carrier. This level moves with that edge, so HSE06's shift is no part of its depth.", "At a charge of −1, it has 6 La at 2.90 to 3.11 Å and 5 O at 3.49 to 3.57 Å, where S had 6 La at 2.96 to 3.15 Å and 5 O at 3.47 to 3.54 Å. At a charge of 0 the defect has the trapped hole. 52% of its orbital is on one P, with 8% on one La nearby. The P's 6 bonds to La, of 2.90 to 3.11 Å, lengthen by between 0.04 and 0.12 Å.", "Formation energy, not settled: 0.99 eV with the Fermi level in mid-gap (1.79 eV at the valence-band top and −0.15 eV at the conduction-band bottom), under the conditions of growth that favour the defect most, with chemical potentials, counted from the elements at 0 K, of −0.98 eV for P and −2.40 eV for S, in equilibrium with N₂ gas at 1000 K and 1 bar, solid La₂O₂S from the Materials Project and solid La₆P₅S from Alexandria. Where the energy is below zero, the defect would form until it had moved the Fermi level. These energies put the crystal 3 meV per atom above its competing phases of other formulas, which is within the functional's error, so it is taken as level with them, which narrows the chemical potentials' range or fixes them.", "At a charge of 0 the defect can capture an electron from the conduction-band bottom, which frees 1.94 eV. Its luminescence isn't settled, since its levels aren't, so these numbers are only for information. The atoms then move, by 3.0 amu^½ Å in mass-weighted distance, and give 0.50 eV to phonons, so the emission peaks at 1.43 eV. Of that relaxation, 0.18 eV is the correction for the cell's size, mostly for the ions' polarisation beyond it. The motion and its forces are only those within the cell. By the forces that set off that motion, the phonons' mean energy is 33 meV, and so the Huang–Rhys factor is 15. That makes the band 0.30 eV wide at half its height in the cold, and 0.40 eV at 300 K. The two states' parabolas cross 1.0 eV up, which is the classical barrier to capture without light. Any error in HSE06's gap passes into these energies.", "At a charge of 0 at least one starting structure didn't settle, or rearranged the whole cell, and is left out. Much of the conduction-band bottom lies on La, whose 4f levels r²SCAN misplaces, so the defect's levels are less sure than usual."]}, "run_times": {"this_property": ["Our DFT code, r²SCAN single point (24 atoms, 24 k-points): 19 s on 4 vCPUs (Intel Xeon).", "Our DFT code, HSE06 single point with band energies (24 atoms, 24 k-points, bands at 3 k-points): 4.4 min on 32 vCPUs (Intel Xeon).", "Our DFT code, r²SCAN single point with band energies (24 atoms, 40 k-points, bands at 4 k-points): 13 s on 16 vCPUs (Intel Xeon).", "Our DFT code, r²SCAN DFPT Γ-point phonons, permittivity and Born charges with their ground state (24 atoms, 40 k-points, 160-point k-mesh for the field's response in a reduced basis): 66 min on 16 vCPUs (AMD EPYC).", "pydefect, finite-size charge corrections, 15 runs: 1 to 5 s each on 4 vCPUs, summing to 41 s.", "Its runs, timed or not, include those on the perfect crystal, and any on an element, but not those behind its hull of competing phases."]}}